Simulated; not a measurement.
{"step": "Al(C2H5)3Br* + ScBr2* → Al(C2H5)2Br* + Sc(C2H5)Br2*", "face": "Al₃Sc(111)", "about": "Part of a network of reactions for the thermal atomic layer deposition of Al3Sc on itself. The slab was cut from the crystal at rev-vdW-DF2's lattice (a = 4.094 Å), and is 7.3 Å thick, with its lowest 50% of atoms held and Al and Sc outermost. In rev-vdW-DF2 it had the lowest surface energy of 9 endings of 5 low-index faces that aren't polar, each in its smallest cell, at chemical potentials midway between those of the film's equilibria with its two neighbouring solids. In rev-vdW-DF2's tests of this slab with Cl, CO and an adatom, a finer k-mesh than the energies' moved an energy of adsorption by up to 0.03 eV (2.3%), a wider cell (where the site was the same) by 0.04 eV (2.8%), and more held layers by 0.11 eV (7.6%), where the percentages are of those energies' mean size.", "method": "Plane-wave PAW DFT in our DFT code. rev-vdW-DF2 made the structures and vibrations, from starts that learned potentials proposed, and r²SCAN+rVV10, optB88-vdW and RPBE are single points on those structures. optB88-vdW is close kin to rev-vdW-DF2, so their agreement shows little, and RPBE has no dispersion, so it binds large fragments too weakly. A star marks what is adsorbed. Each fragment is alone in its cell on a clean face, where a film that grows is crowded and rough. Energies are electronic, with no zero-point energy unless they say so. The slab is Al84Sc28, with its lowest 56 atoms held, in a cell of 2.03 nm² by 27.5 Å, with a dipole correction. Its k-mesh is 2×2 shifted for structures and 2×2 shifted for energies, which are extrapolated from a Gaussian smearing of 0.2 eV. Each energy had a search for lower electronic states. rev-vdW-DF2's also tested for a magnet, and the other methods have spin only where it found one. Wavenumbers are with the slab held still, so by the reduced mass the stretch of a bond to one of its atoms is too low, by up to about half where that atom is much the lighter. Reactants and products are each at their lowest found, and apart, from runs that aren't among those timed here. Atoms count as bonded within 1.22 times the sum of their covalent radii plus 0.1 Å, and hollows of different stacking aren't told apart.", "search": "The learned potential PET-MAD began 18 scans and 40 guesses with the bonds half made, and refined the lowest, which it also tried at 24 other places. Another learned potential climbed from 32 copies of the lowest tops. DFT tried 3 of the lowest paths, and a lower one may exist. Moves between sites and conformers are taken to be faster than the step. One calculator jumped between all these structures, which is the likely cause of any warning on its trajectory's energy.", "known_errors": ["Against 15 barriers of small molecules on Ru, Rh, Ir and NiAl, derived from measurements (three are those of functionals that match molecular beams, one of them RPBE), the mean absolute error was 0.41 eV (46% of the mean size) in rev-vdW-DF2, 0.50 (55%) in r²SCAN+rVV10, 0.35 (39%) in optB88-vdW and 0.16 (18%) in RPBE. On average rev-vdW-DF2 put the 7 from the gas 0.56 eV (77%) too low, the 5 splittings on the surface 0.29 eV (31%) too low and the 3 recombinations 0.28 eV (22%) too high. In rev-vdW-DF2, 29 differences between them of over 0.2 eV (0.87 on average) were 58% off, and 86% had the right sign. So rev-vdW-DF2 missed our pass mark (0.2 eV and 25%, with differences under 50% off and 85% right in sign). RPBE met it. Trends between faces are barely tested. No measured case had a halogen, a precursor or a large ligand, or was on Mo or a silicide.", "In all 26 whole reactions that were checked against tabulated enthalpies (of metal halides, carbonyls and RuO₄), all four methods put the way from the gaseous precursor to the film too far uphill, by a mean 1.6 to 1.9 eV a molecule (47% to 57% of the mean size). Their spread doesn't show this error, and how it's shared among the steps is unknown.", "A random 162 steps were searched again on PET-MAD alone, about three times as hard and from another seed. In rev-vdW-DF2 its top was over 0.1 eV lower (about 14% of a typical barrier) in 24, and that much higher in 11. Only 10 of the lower ones were converged saddles that lead to the products, and those were at most 0.5 eV lower.", "As a test of the program alone, VASP made r²SCAN+rVV10 single points on the same structures for 1099 steps of smaller fragments without spin. Its barriers differed from our DFT code's by a mean 0.004 eV (0.6% of their mean size), and by at most 0.03."], "outcome": "The top is a saddle that was converged on DFT's forces, with a negative curvature along its mode. DFT relaxations from its two sides gave the structures before and after it. Those could stop at 0.05 eV/Å, so either may be a shelf and no true minimum. It's the highest point of a path of several stages, not all of which DFT followed.", "top_above_the_reactants_eV": {"rev-vdW-DF2": 0.31, "r²SCAN+rVV10": 0.33, "optB88-vdW": 0.31, "RPBE": 0.39, "range": "0.08 eV, 24% of their mean size (0.02 eV without RPBE)"}, "reaction_energy_eV": {"rev-vdW-DF2": -0.75, "r²SCAN+rVV10": -0.81, "optB88-vdW": -0.7, "RPBE": -0.47, "range": "0.34 eV, 50% of their mean size (0.11 eV without RPBE)", "signs": "agree"}, "rates": {"about": "By transition-state theory, at kT/h over the highest in free energy of the top and the two sides, with no tunnelling, diffusion or count of equivalent paths. Where two fragments meet, a constant is per site, and is to be multiplied by both coverages. The adsorbate's atoms vibrate harmonically on a rigid slab, with imaginary modes and those under 50 cm⁻¹ raised to that, which understates the entropy of what is loosely bound.", "°C": [200, 300, 400], "forward": {"rev-vdW-DF2_zero_point_change_to_the_top_eV": -0.03, "rev-vdW-DF2_prefactor_over_the_top_at_300_°C_per_s": "5.3e+11", "log10_rate_constant_per_s": {"rev-vdW-DF2": [8.7, 9.2, 9.6], "r²SCAN+rVV10": [8.5, 9.0, 9.5], "optB88-vdW": [8.7, 9.2, 9.6], "RPBE": [7.8, 8.5, 9.0], "range": [0.9, 0.7, 0.6], "range_without_RPBE": [0.2, 0.2, 0.1]}}, "backward": {"rev-vdW-DF2_zero_point_change_to_the_top_eV": 0.02, "rev-vdW-DF2_prefactor_over_the_top_at_300_°C_per_s": "2.1e+12", "log10_rate_constant_per_s": {"rev-vdW-DF2": [0.8, 2.8, 4.2], "r²SCAN+rVV10": [-0.1, 2.1, 3.6], "optB88-vdW": [1.3, 3.2, 4.6], "RPBE": [2.9, 4.5, 5.7], "range": [3.0, 2.4, 2.1], "range_without_RPBE": [1.4, 1.1, 1.0]}}}, "in_rev-vdW-DF2": {"apart": {"Al(C2H5)3Br*": "Br to 1 Al and 1 Sc; C to 1 Sc", "ScBr2*": "Sc to 3 Al and 2 Sc; Br to 1 Sc (×2)", "Al(C2H5)2Br*": "Al to 2 Al and 1 Sc; Br to 1 Sc", "Sc(C2H5)Br2*": "Sc to 3 Al and 1 Sc; Br to 1 Sc (×2); C to 1 Sc; H to 1 Sc"}, "along_the_path": {"before": {"eV_against_the_top_on_the_structures_mesh": -0.72, "parting_Al1–C10_Å": 2.07, "forming_C10–Sc24_Å": 2.48, "bonded": "Br to 1 Al and 1 Sc; Sc to 3 Al; Br to 1 Sc (×2)"}, "top": {"eV_against_the_top_on_the_structures_mesh": 0.0, "parting_Al1–C10_Å": 3.02, "forming_C10–Sc24_Å": 2.28, "bonded": "Br to 1 Sc (×3); Sc to 3 Al"}, "after": {"eV_against_the_top_on_the_structures_mesh": -0.74, "parting_Al1–C10_Å": 4.53, "forming_C10–Sc24_Å": 2.2, "bonded": "Al to 1 Al and 1 Sc; Br to 1 Sc (×3); Sc to 3 Al"}}, "at_the_top": {"bonds_to_the_slab_Å": {"Br2–Sc(s)": [2.79], "Sc24–Al(s)": [2.87, 2.88, 2.99], "Br25–Sc(s)": [2.76], "Br26–Sc(s)": [2.8]}, "own_bonds_Å": {"Al1–Br2": 2.44, "Al1–C3": 1.97, "C3–C6": 1.54, "C10–C13": 1.52, "Al1–C17": 1.97, "C17–C20": 1.54, "C10–Sc24": 2.28, "Sc24–Br25": 2.63, "Sc24–Br26": 2.66}, "bader_charge_e": -0.58, "bader_charges_e": {"Al1": 2.13, "Br2": -0.79, "C3": -0.67, "C6": 0.04, "C10": -0.42, "C13": -0.04, "C17": -0.68, "C20": 0.03, "Sc24": 1.55, "Br25": -0.69, "Br26": -0.71}, "work_function_eV": {"clean": 4.43, "with_it": 4.26}, "d_band_centre_of_the_bonded_atoms_when_clean_eV": 1.96, "largest_move_of_a_slab_atom_Å": 0.3, "wavenumbers_cm-1": "44i 22 29 32 39 45 50 57 63 70 78 85 95 97 101 111 122 128 133 150 163 189 198 225 230 242 257 259 274 303 386 511 519 566 634 650 823 845 897 919 935 942 978 983 987 1029 1130 1171 1177 1212 1219 1310 1345 1362 1367 1382 1396 1430 1440 1448 1449 1457 1469 2740 2748 2784 2902 2911 2917 2929 2940 2945 2950 2966 2973 2982 2987 3002", "structure_Å": "Al1 0.00 0.00 3.82; Br2 1.68 -1.42 2.77; C3 -0.88 -1.12 5.17; H4 -1.66 -1.73 4.67; H5 -1.43 -0.43 5.84; C6 0.05 -2.03 5.99; H7 0.83 -1.46 6.51; H8 0.56 -2.76 5.35; H9 -0.50 -2.59 6.75; C10 -2.82 0.81 3.09; H11 -2.89 0.63 4.17; H12 -2.05 0.12 2.65; C13 -2.57 2.27 2.73; H14 -2.36 2.92 3.60; H15 -1.66 2.39 2.09; H16 -3.43 2.76 2.22; C17 0.64 1.86 3.81; H18 0.06 2.40 4.58; H19 0.38 2.35 2.85; C20 2.15 2.02 4.07; H21 2.45 3.08 4.07; H22 2.46 1.58 5.03; H23 2.74 1.52 3.29; Sc24 -4.65 -0.19 2.15; Br25 -4.02 -2.68 2.74; Br26 -7.12 0.55 2.79; Sc(s) 1.89 -1.23 0.00; Al(s) -2.99 -0.28 -0.19; Al(s) -5.75 -1.24 -0.28; Al(s) -5.17 1.61 -0.18; Sc(s) -3.60 -3.09 0.04; Sc(s) -7.86 0.65 0.10"}}, "notes": ["Whatever has over nine atoms other than H is in a wider cell than the rest. Each energy is taken against its own cell's clean slab."], "run_times": ["a search for a fragment's poses with the learned potential PET-MAD (135 atoms): 1,283 s on 16 vCPUs (AMD EPYC).", "a search for a step's saddles with the learned potential PET-MAD (138 atoms): 3,226 s on 16 vCPUs (Intel Xeon).", "rev-vdW-DF2 search for a saddle and its ends in our DFT code, with the learned potential PET-MAD choosing the steps, 2 runs (138 atoms): 1,183 to 1,705 s each on 16 vCPUs (AMD EPYC).", "rev-vdW-DF2 relaxation of a slab in our DFT code (112 atoms): 53 s on 16 vCPUs (AMD EPYC).", "rev-vdW-DF2 single point on a slab in our DFT code, with a search for lower electronic states, 3 runs (112 to 138 atoms): 47 to 405 s each on 16 vCPUs (AMD EPYC, Intel Xeon).", "r²SCAN+rVV10 single point on a slab in our DFT code, with a search for lower electronic states, 2 runs (112 to 138 atoms): 153 to 545 s each on 16 vCPUs (AMD EPYC, Intel Xeon).", "optB88-vdW single point on a slab in our DFT code, with a search for lower electronic states, 2 runs (112 to 138 atoms): 37 to 192 s each on 16 vCPUs (AMD EPYC, Intel Xeon).", "RPBE single point on a slab in our DFT code, with a search for lower electronic states, 2 runs (112 to 138 atoms): 37 to 55 s each on 16 vCPUs (AMD EPYC).", "searches for saddles and their ends with a learned potential, and not DFT (138 atoms): 40 s on one shared H100.", "rev-vdW-DF2 force constants of an adsorbate by finite differences in our DFT code, 5 runs (138 atoms): 829 to 3,082 s each on 16 vCPUs (AMD EPYC, Intel Xeon)."]}